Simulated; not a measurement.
{"series": "Al(CH3)* → Al* + CH3* on RhAl(110)", "what_changes": "the layer that covers the face", "about": "These values are gathered from the members' own records, and the series may have further members that aren't given here. A pair of members is compared in the methods that have both. The methods disagree on it if two put it in opposite orders, each by more than any stated margin, and it's otherwise too close to tell if one is within that margin. Signs are counted likewise. A percentage is null where the mean size is within the margin. Agreement between methods doesn't show that they're right.", "quantities": [{"quantity": "the top above the reactants, in eV", "methods_and_checks": ["Plane-wave PAW DFT. rev-vdW-DF2 made the structures and vibrations, from starts that learned potentials proposed, and r²SCAN+rVV10, optB88-vdW and RPBE are single points on those structures. optB88-vdW is close kin to rev-vdW-DF2, so their agreement shows little. RPBE has no dispersion, so it binds large fragments too weakly, to the slab and to each other. A star marks what is adsorbed. Energies are electronic, with no zero-point energy unless they say so. PET-MAD ran with D3 dispersion. A covered cell keeps its whole layer, and no barrier to getting through that is counted. Against 15 barriers of small molecules on Ru, Rh, Ir and NiAl, derived from measurements (three are those of functionals that match molecular beams, one of them RPBE), the mean absolute error was 0.41 eV (46% of the mean size) in rev-vdW-DF2, 0.50 (55%) in r²SCAN+rVV10, 0.35 (39%) in optB88-vdW and 0.16 (18%) in RPBE. On average rev-vdW-DF2 put the 7 from the gas 0.56 eV (77%) too low, the 5 splittings on the surface 0.29 eV (31%) too low and the 3 recombinations 0.28 eV (22%) too high. In rev-vdW-DF2, 29 differences between them of over 0.2 eV (0.87 on average) were 58% off, and 86% had the right sign. So rev-vdW-DF2 missed our pass mark (0.2 eV and 25%, with differences under 50% off and 85% right in sign). RPBE met it. Trends between faces are barely tested. No measured case had a halogen, a precursor or a large ligand, or was on Mo or a silicide. That check is of clean faces. Among spectators only two values were checked, water's binding among O on Ru and CO's barrier to burning among O on Rh (with 0.44 of a layer, against the measured 0.5), and the mean absolute error was 0.18 eV (20% of the mean size) in rev-vdW-DF2, 0.33 (37%) in r²SCAN+rVV10, 0.18 (21%) in optB88-vdW and 0.27 (30%) in RPBE. These are too few for a pass."], "members": [{"member": "none", "rev-vdW-DF2": 1.46, "r²SCAN+rVV10": 1.58, "optB88-vdW": 1.47, "RPBE": 1.79}, {"member": "Cl*, 4 in the cell, or 4.0 a nm²", "note": "Its own record lists doubts.", "rev-vdW-DF2": 1.77, "r²SCAN+rVV10": 1.98, "optB88-vdW": 1.78, "RPBE": 2.2}, {"member": "Al(CH3)*, 6 in the cell, or 5.9 a nm²", "note": "Its own record lists doubts.", "rev-vdW-DF2": 1.84, "r²SCAN+rVV10": 2.11, "optB88-vdW": 1.89, "RPBE": 2.06}, {"member": "P*, 6 in the cell, or 5.9 a nm²", "note": "Its own record lists doubts.", "rev-vdW-DF2": 1.43, "r²SCAN+rVV10": 1.69, "optB88-vdW": 1.4, "RPBE": 1.51}, {"member": "Al*, 16 in the cell, or 15.8 a nm²", "note": "Its own record lists doubts.", "r²SCAN+rVV10": 0.81, "optB88-vdW": 0.9, "RPBE": 0.91}]}]}